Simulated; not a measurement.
{"formula": "CsNdS2", "space_group": "R-3m", "property": "lattice thermal conductivity", "of": {"temperature_K": 300}, "method": {"name": "the phonons' Boltzmann equation with three-phonon, four-phonon and isotope scattering, and wave-like tunnelling between branches, on forces from r²SCAN+rVV10", "program": "Our DFT code, phono3py 4.13 and FourPhonon 1.3, with our own scripts for the force constants", "known_error": "In our test of r²SCAN near 300 K on 44 crystals that are bonded in three dimensions, it lay typically 13% above single crystals' measured values and 50% above polycrystals', and one in ten was off by a factor of 2."}, "notes": ["The crystal is taken as perfectly ordered, and any mixing of its elements on one kind of site, as in a solid solution, would usually lower the conductivity, and greatly if their masses differ widely.", "The conductivity is a mean over directions, for the perfect lattice as it is at 0 K, whether or not that survives to this temperature.", "The force constants were fitted to the forces in 108 randomly displaced supercells, with Born charges found by perturbation theory in our DFT code with r²SCAN.", "The strongest bonds set the cubic forces' share, which says little of a loosely held atom.", "The carriers' medians are weighted by the heat that each mode carries, and that of the free path needn't be the product of the other two. These medians follow whichever modes still carry the heat, so more scattering can raise them.", "Branches are counted from the lowest at each wavevector.", "The phonons' mesh has 3,969 wavevectors, and a listed mode's share of the heat is that of all its equivalent wavevectors together. The modes nearest Γ also stand for the longer waves that the mesh misses, so their shares, and those of the lowest frequencies, depend on the mesh.", "Tunnelling between branches is in the conductivity, and is left out of the shares of the heat and of the medians.", "The grains' walls are taken to scatter every phonon. The values by axis within one grain include tunnelling.", "The 4f levels of Nd, which scatter phonons and hold heat in a real crystal, are left out.", "Wavevectors q are in the reciprocal axes of the conventional cell.", "Our tests of these vibrations against measurement had no crystal with a partly filled 4f shell in the core.", "The remaining notes are on the crystal's structure and ground state.", "Nd is calculated as trivalent, with its 4f electrons held in the core, so their moment and levels are left out. Its PAW file is pslibrary's, regenerated with an added f projector that was set by agreement with VASP.", "The gap in r²SCAN+rVV10 is usually too narrow, but the 4f levels that are left out, above all Pr's and Tb's, can really lie inside a wide gap, and make the real one narrower still."], "caution": "Some of these results are doubtful; see the notes after them.", "structure": {"cell": {"a": 4.206, "c": 24.178}, "sites": [["Cs", "3a", 0, 0, 0], ["Nd", "3b", 0, 0, 0.5], ["S", "6c", 0, 0, 0.2296]], "relaxed_in": "r²SCAN+rVV10", "starting_structure": "a calculated one from the Materials Project"}, "values": {"conductivity_W_per_m_K": 3.4, "conductivity_by_axis_W_per_m_K": {"a": 3.8, "b": 3.8, "c": 2.6}, "isotopically_pure_conductivity_W_per_m_K": 3.5, "conductivity_in_100_nm_grains_W_per_m_K": 2.5, "conductivity_by_axis_within_one_100_nm_grain_W_per_m_K": {"a": 2.9, "b": 2.9, "c": 1.6}, "frequency_below_which_heat_is_carried_in_100_nm_grains_cm-1": {"50%": 58, "90%": 121}, "percent_of_heat_by_the_lowest_three_branches_in_100_nm_grains": 55, "lattice_thermal_diffusivity_mm2_per_s": 2.7, "isochoric_heat_capacity_MJ_per_m3_K": 1.28, "heat_carriers": {"median_free_path_nm": 21, "median_speed_km_per_s": 2.0, "median_lifetime_ps": 12, "percent_of_heat_capacity_that_carries_half_the_heat": 3.3}, "frequency_below_which_heat_is_carried_cm-1": {"50%": 49, "90%": 110}, "percent_of_heat_by_frequency_cm-1": {"0 to 20": 14, "20 to 40": 25, "40 to 60": 24, "60 to 80": 13, "80 to 100": 10, "100 to 120": 7, "120 to 140": 2, "140 to 160": 0, "160 to 180": 0, "over 180": 5}, "percent_of_heat_by_branch": {"1": 24, "2": 23, "3": 17, "4": 6, "5": 17, "6": 7, "7 to 12": 5}, "modes_that_carry_the_most_heat": [{"branch": 3, "at": "q = (1/21, 0, 0)", "equivalent_wavevectors": 6, "frequency_cm-1": 18, "speed_km_per_s": 4.2, "lifetime_ps": 54, "percent_of_heat": 2.6}, {"branch": 2, "at": "q = (1/21, 0, 1/3)", "equivalent_wavevectors": 6, "frequency_cm-1": 16, "speed_km_per_s": 2.5, "lifetime_ps": 140, "percent_of_heat": 2.2}, {"branch": 3, "at": "q = (0, 0, 1/3)", "equivalent_wavevectors": 2, "frequency_cm-1": 19, "speed_km_per_s": 4.2, "lifetime_ps": 110, "percent_of_heat": 2.1}, {"branch": 1, "at": "q = (0, 1/21, 1/3)", "equivalent_wavevectors": 6, "frequency_cm-1": 16, "speed_km_per_s": 2.5, "lifetime_ps": 130, "percent_of_heat": 2.0}, {"branch": 2, "at": "q = (1/21, 0, 0)", "equivalent_wavevectors": 6, "frequency_cm-1": 11, "speed_km_per_s": 2.5, "lifetime_ps": 83, "percent_of_heat": 1.4}, {"branch": 3, "at": "q = (0, 1/21, 1/3)", "equivalent_wavevectors": 6, "frequency_cm-1": 24, "speed_km_per_s": 3.8, "lifetime_ps": 38, "percent_of_heat": 1.4}, {"branch": 1, "at": "q = (1/21, 0, 1/3)", "equivalent_wavevectors": 6, "frequency_cm-1": 13, "speed_km_per_s": 1.9, "lifetime_ps": 140, "percent_of_heat": 1.3}, {"branch": 1, "at": "q = (1/21, 1/21, 1/3)", "equivalent_wavevectors": 12, "frequency_cm-1": 20, "speed_km_per_s": 2.5, "lifetime_ps": 42, "percent_of_heat": 1.1}], "heat_capacity_weighted_anharmonic_linewidth_percent_of_frequency": 1.7, "cubic_forces_at_classical_thermal_displacements_percent_of_harmonic": 22, "four_phonon_percent_of_heat_carrying_phonons_scattering": 11, "tunnelling_percent_of_conductivity": 2}, "ground_state": {"method": "r²SCAN+rVV10", "program": "our DFT code", "energy_above_hull_meV_per_atom": 0, "magnetic_order_without_4f_moments": "none"}, "notes_on_the_results": {"notes": ["The conductivity would be 16% higher without four-phonon scattering, and 4% lower in the relaxation-time approximation.", "Our own correction for the longest sound waves, which phono3py's mesh samples poorly, gives 7% of the conductivity.", "By the fitted force constants, the lowest optical mode at Γ is 59 cm⁻¹, moving the atoms mostly perpendicular to c, with 60% of its kinetic energy on Cs and 34% on Nd; and the lowest mode of the waves that double the cell, at q = (0, 0, 3/2), is 39 cm⁻¹, moving the atoms mostly perpendicular to c, with 77% of its kinetic energy on Nd and 23% on S. Under 40 cm⁻¹ the fit can be off by tens of cm⁻¹, and can hide a weak instability. A mode can be low because its atoms are heavy, so these shares needn't show which atom is held most loosely.", "A separate calculation of its harmonic spectrum, by frozen waves, found no imaginary mode at its own wavevectors."]}, "run_times": {"this_property": ["Drawing of randomly displaced supercells: 1 s on 4 vCPUs (AMD EPYC).", "Our DFT code, r²SCAN+rVV10 single point, 56 runs: from 6 s (32 atoms, 6 k-points) to 22 s (32 atoms, 24 k-points) on 16 vCPUs (AMD EPYC), summing to 9.8 min.", "Our DFT code, r²SCAN+rVV10 single point, 56 runs: from 6 s (16 atoms, 2×2×2 k-mesh) to 22 s (24 atoms, 8 k-points) on 4 vCPUs (AMD EPYC), summing to 12 min.", "Our DFT code, r²SCAN DFPT permittivity and Born charges with their ground state (4 atoms, 196 k-points, 256-point k-mesh for the field's response in a reduced basis, 672-point k-mesh for the sum of the electric susceptibility): 2.0 min on 4 vCPUs (AMD EPYC).", "phono3py and FourPhonon, phonon Boltzmann transport with three-phonon scattering and randomly sampled four-phonon processes, after a fit of force constants to given forces (4 atoms, 3,969 three-phonon q-points): 5.3 min on 16 vCPUs (AMD EPYC).", "Together these used 5.0 vCPU-hours."]}}